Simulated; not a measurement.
{"formula": "PdGeSe3", "space_group": "C2/m", "property": "relaxed structure and formation energy", "method": {"name": "r²SCAN+rVV10", "program": "dft", "known_error": "On crystals of molecules or chains in our tests, it missed measured formation enthalpies by 0.07 eV per atom and volumes by 3% on average. Its competing phases and elements may have used any of our builds. Put on one zero, their energies agreed within 0.13 meV per atom in nine of ten, but about one magnetic run in fifty ended in another state."}, "notes": ["The hull is built from a list of measured and predicted phases of these elements, in the same method. Most of those were relaxed by a learned potential and then loosely by DFT, which in a few left the potential's cell as it was.", "In our tests the cohesive energies of 22 transition metals missed by 0.4 eV per atom on average, and a compound carries its elements' errors in proportion.", "A label such as Se1 counts that element's sites, in the structure's order.", "The formation energy is relative to fcc Pd (ferromagnetic in r²SCAN+rVV10, unlike the real metal; the moments lower that metal by about 10 meV per Pd atom), diamond Ge and trigonal Se.", "Our list of phases has no other structure of this formula, so none was compared."], "caution": "Some of these results are doubtful; see the notes after them.", "structure": {"cell": {"a": 14.754, "b": 3.635, "c": 9.47, "beta": 105.66}, "sites": [["Pd", "4i", 0.1146, 0, 0.4709], ["Ge", "4i", 0.4139, 0, 0.1922], ["Se", "4i", 0.1306, 0, 0.9727], ["Se", "4i", 0.3179, 0, 0.3577], ["Se", "4i", 0.42, 0, 0.7094]], "relaxed_in": "r²SCAN+rVV10", "before_relaxation": {"source": "a calculated one from the Open Quantum Materials Database", "space_group": "C2/m", "cell": {"a": 15.443, "b": 3.684, "c": 10.26, "beta": 103.43}, "sites": [["Pd", "4i", 0.1101, 0, 0.4549], ["Ge", "4i", 0.4145, 0, 0.223], ["Se", "4i", 0.1343, 0, 0.9269], ["Se", "4i", 0.3269, 0, 0.3903], ["Se", "4i", 0.4251, 0, 0.7103]]}}, "values": {"formation_energy_eV_per_atom": -0.347, "energy_above_hull_meV_per_atom": 0, "cohesive_energy_eV_per_atom": 3.67, "band_gap_eV": 0.96, "gap_is_direct": false, "least_direct_gap_eV": 1.16, "density_g_per_cm3": 5.65, "volume_Å3_per_atom": 24.45, "magnetic_order": "none", "dimensions_of_bonding": 1, "is_polar": false, "nearest_neighbours_Å": {"Ge–Se": 2.37, "Pd–Se": 2.45}, "neighbours": {"Pd": "5 Se (2 at 2.45, 2 at 2.46 and 1 at 3.45 Å) [PdSe₄ square, angles 83 to 96°]", "Ge": "4 Se (2 at 2.37 and 2 at 2.38 Å) [GeSe₄ tetrahedron, angles 100 to 118°]", "Se1": "2 Ge at 2.37 Å (100° apart)", "Se2": "1 Ge at 2.38 Å and 3 Pd (2 at 2.46 and 1 at 3.45 Å)", "Se3": "1 Ge at 2.38 Å and 2 Pd at 2.45 Å"}, "shortest_distances_of_other_pairs_Å": {"Pd–Pd": 3.57, "Ge–Ge": 3.63, "Pd–Ge": 3.79}, "lowest_mixture_of_other_formulas": [{"formula": "GeSe2", "space_group": "I-42d", "share_of_atoms": 0.4, "formation_energy_eV_per_atom": -0.301, "structure_is_from": "the Materials Project"}, {"formula": "PdSe2", "space_group": "P-3m1", "share_of_atoms": 0.4, "formation_energy_eV_per_atom": -0.323, "structure_is_by_analogy": true}, {"formula": "PdGeSe", "space_group": "Pbca", "share_of_atoms": 0.2, "formation_energy_eV_per_atom": -0.453, "structure_is_by_analogy": true}], "energy_above_that_mixture_meV_per_atom": -6}, "notes_on_the_results": {"notes": ["DFT reaches this structure both by itself and after a learned potential has taken the relaxation's first steps. No distortion of lower symmetry was looked for, except any that an order of spins or orbitals brings, so the crystal may be unstable against one.", "The crystal's relaxation moved far from the starting structure.", "Through its 5 Se, Pd shares edges with 4 Pd, and corners with 5 Ge. Through its 4 Se, Ge shares corners with 5 Pd and 2 Ge (Ge–Se–Ge 100°).", "The strongest bonds, judged by their lengths, form chains, and the shortest contact between those is Pd–Se at 3.45 Å.", "The PdSe₂ in the mixture lies 9 meV per atom below a measured form, which is in space group Pbca (COD 1539273).", "No moments survive from a start with parallel spins.", "The band gap is indirect, from the zone-boundary point k = (0, 0, 0.5) to a point near k = (0.04, 0.23, 0.48). The least direct gap lies at the zone-boundary point k = (0, 0, 0.5). Here k is in the reciprocal axes of the conventional cell.", "At its size, the gap in r²SCAN+rVV10 is typically 20 to 40% too narrow, by our tests, and can be under half the real one."]}, "run_times": {"relaxation_and_ground_state": ["The learned potential PET-MAD, first guess at the structure, which DFT may not use (10 atoms): 17 s on 4 vCPUs (AMD EPYC).", "r²SCAN+rVV10 single point, 2 runs (10 atoms, spin-polarised): 17 s (36 k-points) and 21 s (60 k-points) on 4 vCPUs (AMD EPYC).", "r²SCAN+rVV10 relaxation, 3 runs (10 atoms): from 9 s (36 k-points, 6 steps) to 17 s (60 k-points, 9 steps) on 16 vCPUs (AMD EPYC), summing to 36 s.", "r²SCAN+rVV10 relaxation (10 atoms, 24 k-points, 9 steps): 22 s on 4 vCPUs (AMD EPYC).", "r²SCAN+rVV10 single point with band energies, 2 runs (10 atoms, 60 k-points): 9 s (bands at 89 k-points) and 10 s (bands at 46 k-points) on 16 vCPUs (AMD EPYC).", "r²SCAN+rVV10 single point with band energies (10 atoms, 60 k-points, bands at 15 k-points): 16 s on 4 vCPUs (AMD EPYC).", "Together these used 21 vCPU-minutes."]}}